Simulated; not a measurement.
{"formula": "HfS2", "space_group": "P-3m1", "property": "point defect", "of": {"defect": "F on S's site"}, "method": {"name": "HSE06 supercell at one k-point, with the atoms held where r²SCAN+rVV10 left them after a search in PBEsol, and corrected for its size", "program": "VASP 6.6.1, with our DFT code for the band gap and the permittivities, and pydefect 0.10.1 for the correction", "known_error": "Twenty donors' levels were 0.13 eV from measured ones on average, but the eight deeper than 0.1 eV were 0.3 off and the worst 1.2."}, "notes": ["Charges from +1 to −1 were calculated, in a supercell of 54 atoms whose images lie 10.9 Å apart. There, at one mean-value k-point, away from Γ, VASP relaxed eight defect structures with PBEsol, and then, with r²SCAN+rVV10, the best at each charge that the defect held. A relaxation stops, often at its first step in the second functional, once it is predicted to gain under 4 meV more in the first or 8 meV in the second, and that gain is counted. One that runs out of steps may have up to 50 meV left. The size correction (after Kumagai and Oba) uses a static permittivity of 5 to 36 by axis.", "Only the nearest neighbours are listed, so longer bonds may be left out.", "The remaining notes are on the crystal's structure and ground state.", "A crystal with this formula and space group has been made, but this one began from another, predicted structure, and needn't have the same arrangement of atoms.", "The gap in r²SCAN+rVV10 is typically 20 to 30% too narrow, by our tests."], "caution": "Some of these results are doubtful; see the notes after them.", "values": {"host_band_gap_eV": 1.86, "stable_charges": [1, 0], "further_charges_may_be_stable": true, "transition_levels": [{"charges": "+1/0", "above_valence_band_eV": null, "below_conduction_band_eV": null}]}, "structure": {"cell": {"a": 3.63, "c": 5.88}, "sites": [["Hf", "1a", 0, 0, 0], ["S", "2d", "1/3", "2/3", 0.2446]], "relaxed_in": "r²SCAN+rVV10", "starting_structure": "a guess, made by putting other elements into another crystal's structure, and relaxing or resizing it with learned potentials"}, "ground_state": {"method": "r²SCAN+rVV10", "program": "our DFT code", "energy_above_hull_meV_per_atom": 0, "magnetic_order": "none"}, "notes_on_the_results": {"notes": ["VASP then ran HSE06 on two of the defect's structures and on the perfect cell, with the atoms held. Those are the states that were stable in r²SCAN or might become so, and the hybrid hasn't tested any other charge. The valence-band top is the perfect cell's highest level, moved by r²SCAN's step from its k-point to the true top, and the gap of 1.9 eV is HSE06's by our DFT code. These values leave out spin–orbit coupling, which hardly changes the ground state's gap.", "A carrier is widely spread in the hybrid. In so small a cell its exchange with itself and the size correction then make its level too deep, so that isn't settled.", "As the Fermi level rises through the gap, the defect's charge goes from +1 to 0. (+1/0) isn't settled, and came out 1.77 eV above the valence-band top and 0.09 eV below the conduction-band bottom. No negative state was found to be stable in the gap.", "Counting from the valence-band top, the study from r²SCAN+rVV10's energies, in the same gap, has (+1/0) shallow, about 0.024 eV from the conduction-band bottom by a hydrogen-like model.", "At a charge of +1, it has 3 Hf at 2.31 to 2.34 Å, where S had 3 Hf at 2.54 Å, and lies 0.7 Å off the site. At a charge of 0, with one unpaired electron, it has 3 Hf at 2.28 to 2.36 Å, where S had 3 Hf at 2.54 Å, and lies 0.7 Å off the site.", "At a charge of 0 a carrier has a wide orbital, which in so small a cell gains up to 0.11 eV too much by exchange with itself, so it may be bound that much less.", "At a charge of −1 the extra electrons spread widely from each of the search's usual starting structures that settled in PBEsol, whose conduction band lies too low. So four distorted starting structures were relaxed again at a k-point where that band lies 0.26 eV higher. None gave a settled structure with those electrons localised in the gap. A DX centre isn't ruled out.", "The remaining notes are on the crystal's structure and ground state.", "The crystal's relaxation began in space group P-3m1 with 9 atoms in the primitive cell, and ended within 0.03 Å of a smaller cell in that group.", "Only estimates put some other structures of this formula higher, so one may still be lower. They rest on stored DFT results in our DFT code's r²SCAN, shifted by a fit to the scale of our DFT code's r²SCAN+rVV10. Only the shift depends on structures that a learned potential relaxed."]}, "run_times": {"this_property": ["Our DFT code, r²SCAN single point, 2 runs (3 atoms): 4 s (196 k-points) and 5 s (700 k-points) on 4 vCPUs (AMD EPYC).", "Our DFT code, r²SCAN single point with band energies, 3 runs (3 atoms): from 6 s (196 k-points, bands at 119 k-points) to 6 s (320 k-points, bands at 4 k-points) on 4 vCPUs (AMD EPYC), summing to 18 s.", "Our DFT code, HSE06 single point with band energies (3 atoms, 288 k-points, bands at 4 k-points): 49 s on 16 vCPUs (Intel Xeon).", "Our DFT code, r²SCAN DFPT Γ-point phonons, permittivity and Born charges with their ground state (3 atoms, 288 k-points, further k-points of its own for the field's response): 27 s on 4 vCPUs (AMD EPYC).", "pydefect, finite-size charge corrections, 11 runs: 2 to 3 s each on 4 vCPUs (AMD EPYC), summing to 30 s.", "Its runs, timed or not, include those on the perfect crystal, and the semilocal search for the defect's structures."]}}